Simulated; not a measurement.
{"formula": "SrRuO3", "space_group": "Pnma", "property": "phonon spectrum", "method": {"name": "harmonic phonons by finite displacements in r²SCAN", "program": "The DFT code for the forces and phonopy 4.13 for the interpolation, with our own scripts for the force constants and sums", "known_error": "In our tests on crystals that r²SCAN makes magnetic metals, the highest optical frequency at Γ, without any longitudinal shift, was typically 4% from the measured one and at worst 19% (12 crystals), but it gave a stable ferromagnet (hcp Co) a large imaginary mode in two programs."}, "notes": ["The force constants are from frozen waves at 8 distinct wavevectors, on a superlattice that is at least 11 Å across.", "The electrons are smeared by 0.15 eV, which weakens any anomaly that comes from the Fermi surface.", "The sums over the modes are given whether or not the crystal survives to each temperature, and leave out anharmonicity, thermal expansion, the electrons' part and the spins' part.", "The k-points can move a metal's low modes far: in our tests a denser mesh raised one by half in one metal, and made a large imaginary one real in another.", "The spectrum is that of this magnetic state, and weak moments that the real metal lacks could hide an instability.", "An instability that the Fermi surface causes between the calculated wavevectors could be missed, as could a weak one to a uniform strain.", "The Debye temperature is that of a Debye spectrum with the same mean frequency, and can lie far from the usual one, which rests on the sound waves.", "The dispersion's lines are in the reciprocal axes of the conventional cell, and run from Γ up to the wave that doubles the primitive cell. A point with * is interpolated, which is least sure for the lowest branches, and can make a real mode imaginary.", "Wavevectors q are in the reciprocal axes of the conventional cell.", "The remaining notes are on the crystal's structure and ground state.", "Without a U, r²SCAN can turn an insulating oxide or halide with moments into a metal.", "r²SCAN can give a metal moments that are too large, or that the real one lacks, and can choose the wrong order."], "caution": "Some of these results are doubtful; see the notes after them.", "structure": {"cell": {"a": 5.543, "b": 7.848, "c": 5.579}, "sites": [["Sr", "4c", 0.0227, 0.25, 0.4968], ["Ru", "4a", 0, 0, 0], ["O", "4c", 0.4957, 0.25, 0.556], ["O", "8d", 0.2206, 0.5291, 0.7208]], "relaxed_in": "r²SCAN", "starting_structure": "a calculated one from the Materials Project"}, "values": {"has_imaginary_modes": false, "highest_frequency_cm-1": 627, "optical_frequencies_at_gamma_cm-1": [94, 100, 107, 112, 120, 125, 127, 128, 146, 147, 150, 154, 156, 156, 162, 168, 171, 189, 223, 230, 239, 249, 254, 261, 266, 267, 277, 279, 284, 284, 288, 291, 311, 325, 330, 341, 345, 346, 360, 362, 386, 390, 397, 420, 434, 521, 527, 530, 534, 545, 546, 574, 582, 586, 589, 595, 627], "frequencies_at_zone_boundary_cm-1": {"q = (0, 1/2, 0)": [68, 68, 70, 70, 115, 115, 120, 120, 127, 127, 135, 135, 139, 139, 161, 161, 169, 169, 181, 181, 187, 187, 243, 243, 243, 243, 262, 262, 262, 262, 286, 286, 287, 287, 309, 309, 333, 333, 347, 347, 358, 358, 382, 382, 394, 394, 406, 406, 525, 525, 538, 538, 577, 577, 583, 583, 598, 598, 603, 603], "q = (0, 0, 1/2)": [80, 80, 91, 91, 102, 102, 111, 111, 128, 128, 137, 137, 153, 153, 176, 176, 188, 188, 195, 195, 203, 203, 217, 217, 236, 236, 263, 263, 266, 266, 279, 279, 302, 302, 325, 325, 329, 329, 338, 338, 362, 362, 366, 366, 406, 406, 425, 425, 536, 536, 579, 579, 585, 585, 590, 590, 592, 592, 594, 594], "q = (0, 1/2, 1/2)": [86, 86, 100, 100, 103, 103, 114, 114, 122, 122, 129, 129, 173, 173, 185, 185, 199, 199, 200, 200, 214, 214, 228, 228, 232, 232, 233, 233, 274, 274, 282, 282, 314, 314, 318, 318, 341, 341, 343, 343, 363, 363, 369, 369, 410, 410, 414, 414, 588, 588, 590, 590, 591, 591, 594, 594, 601, 601, 605, 605], "q = (1/2, 0, 1/2)": [86, 86, 94, 94, 113, 113, 116, 116, 123, 123, 123, 123, 147, 147, 152, 152, 180, 180, 189, 189, 222, 222, 244, 244, 248, 248, 256, 256, 273, 273, 284, 284, 301, 301, 315, 315, 331, 331, 331, 331, 372, 372, 373, 373, 421, 421, 435, 435, 517, 517, 529, 529, 537, 537, 582, 582, 584, 584, 607, 607], "q = (1/2, 0, 0)": [91, 91, 92, 92, 99, 99, 111, 111, 128, 128, 138, 138, 153, 153, 187, 187, 191, 191, 193, 193, 202, 202, 238, 238, 243, 243, 259, 259, 277, 277, 294, 294, 295, 295, 299, 299, 331, 331, 366, 366, 369, 369, 376, 376, 381, 381, 414, 414, 536, 536, 580, 580, 585, 585, 585, 585, 586, 586, 597, 597], "q = (1/2, 1/2, 0)": [96, 96, 96, 96, 106, 106, 106, 106, 126, 126, 126, 126, 184, 184, 184, 184, 201, 201, 201, 201, 222, 222, 222, 222, 249, 249, 249, 249, 273, 273, 273, 273, 321, 321, 321, 321, 340, 340, 340, 340, 373, 373, 373, 373, 400, 400, 400, 400, 584, 584, 584, 584, 595, 595, 595, 595, 602, 602, 602, 602], "q = (1/2, 1/2, 1/2)": [96, 96, 96, 96, 103, 103, 103, 103, 125, 125, 125, 125, 166, 166, 166, 166, 199, 199, 199, 199, 219, 219, 219, 219, 251, 251, 251, 251, 282, 282, 282, 282, 311, 311, 311, 311, 326, 326, 326, 326, 371, 371, 371, 371, 427, 427, 427, 427, 523, 523, 523, 523, 582, 582, 582, 582, 598, 598, 598, 598]}, "dispersion_cm-1": {"(ζ, 0, 0)": {"ζ = 0": [0, 0, 0, 94, 100, 107, 112, 120, 125, 127, 128, 146, 147, 150, 154, 156, 157, 162, 168, 171, 189, 223, 230, 239, 249, 254, 261, 266, 267, 277, 279, 284, 284, 288, 291, 311, 325, 330, 341, 345, 346, 360, 362, 386, 390, 397, 420, 434, 521, 527, 530, 534, 545, 546, 574, 582, 586, 589, 595, 627], "ζ = 1/4*": [52, 56, 88, 97, 101, 103, 114, 114, 116, 134, 136, 143, 152, 152, 160, 166, 173, 178, 179, 180, 198, 207, 231, 245, 255, 257, 259, 271, 271, 272, 276, 281, 287, 290, 314, 317, 319, 329, 340, 352, 352, 367, 375, 380, 384, 392, 418, 426, 530, 538, 547, 551, 551, 566, 581, 584, 593, 595, 596, 615], "ζ = 1/2": [91, 91, 92, 92, 99, 99, 111, 111, 128, 128, 138, 138, 153, 153, 187, 187, 191, 191, 193, 193, 202, 202, 238, 238, 243, 243, 259, 259, 277, 277, 294, 294, 295, 295, 299, 299, 331, 331, 366, 366, 369, 369, 376, 376, 381, 381, 414, 414, 536, 536, 580, 580, 585, 585, 585, 585, 586, 586, 597, 597]}, "(0, ζ, 0)": {"ζ = 0": [0, 0, 0, 94, 100, 107, 112, 120, 125, 127, 128, 146, 147, 150, 154, 156, 157, 162, 168, 171, 189, 223, 230, 239, 249, 254, 261, 266, 267, 277, 279, 284, 284, 288, 291, 311, 325, 330, 341, 345, 346, 360, 362, 386, 390, 397, 420, 434, 521, 527, 530, 534, 545, 546, 574, 582, 586, 589, 595, 627], "ζ = 1/4*": [36, 37, 72, 90, 94, 110, 116, 122, 125, 127, 135, 140, 144, 149, 151, 158, 162, 163, 168, 174, 207, 210, 219, 232, 249, 256, 257, 265, 273, 275, 279, 285, 285, 289, 297, 312, 329, 332, 343, 348, 356, 357, 361, 384, 394, 396, 416, 422, 522, 528, 535, 543, 551, 570, 578, 580, 587, 589, 600, 620], "ζ = 1/2": [68, 68, 70, 70, 115, 115, 120, 120, 127, 127, 135, 135, 139, 139, 161, 161, 169, 169, 181, 181, 187, 187, 243, 243, 243, 243, 262, 262, 262, 262, 286, 286, 287, 287, 309, 309, 333, 333, 347, 347, 358, 358, 382, 382, 394, 394, 406, 406, 525, 525, 538, 538, 577, 577, 583, 583, 598, 598, 603, 603]}, "(0, 0, ζ)": {"ζ = 0": [0, 0, 0, 94, 100, 107, 112, 120, 125, 127, 128, 146, 147, 150, 154, 156, 157, 162, 168, 171, 189, 223, 230, 239, 249, 254, 261, 266, 267, 277, 279, 284, 284, 288, 291, 311, 325, 330, 341, 345, 346, 360, 362, 386, 390, 397, 420, 434, 521, 527, 530, 534, 545, 546, 574, 582, 586, 589, 595, 627], "ζ = 1/4*": [51, 54, 85, 98, 103, 106, 108, 115, 117, 134, 138, 143, 153, 154, 154, 163, 168, 168, 170, 187, 193, 210, 226, 230, 255, 259, 261, 262, 266, 267, 276, 283, 293, 294, 304, 323, 324, 327, 344, 347, 351, 357, 370, 376, 383, 408, 424, 431, 530, 538, 546, 553, 556, 563, 583, 586, 594, 595, 595, 616], "ζ = 1/2": [80, 80, 91, 91, 102, 102, 111, 111, 128, 128, 137, 137, 153, 153, 176, 176, 188, 188, 195, 195, 203, 203, 217, 217, 236, 236, 263, 263, 266, 266, 279, 279, 302, 302, 325, 325, 329, 329, 338, 338, 362, 362, 366, 366, 406, 406, 425, 425, 536, 536, 579, 579, 585, 585, 590, 590, 592, 592, 594, 594]}}, "density_of_states": {"bin_width_cm-1": 40, "percent_of_modes": [0, 1, 12, 9, 11, 7, 10, 9, 8, 7, 5, 0, 0, 6, 11, 3]}, "mean_frequency_cm-1": 305, "mean_frequency_by_element_cm-1": {"Sr": 134, "Ru": 241, "O": 383}, "debye_temperature_of_the_mean_frequency_K": 585, "widest_gap_cm-1": 82, "branch_groups": [{"branches": 48, "range_cm-1": [0, 435], "kinetic_energy_percent": {"O": 51, "Sr": 25, "Ru": 24}}, {"branches": 12, "range_cm-1": [517, 627], "kinetic_energy_percent": {"O": 96}}], "zero_point_energy_meV_per_atom": 56.7, "vibrational_free_energy_meV_per_atom": {"50 K": 57, "100 K": 55, "200 K": 45, "298 K": 26, "600 K": -69, "1000 K": -252}, "vibrational_entropy_J_per_K_mol_atoms": {"50 K": 1.3, "100 K": 5.4, "200 K": 14.4, "298 K": 21.9, "600 K": 37.5, "1000 K": 49.8}, "isochoric_heat_capacity_J_per_K_mol_atoms": {"50 K": 3.2, "100 K": 9.2, "200 K": 16.9, "298 K": 20.4, "600 K": 23.6, "1000 K": 24.4}, "isochoric_specific_heat_at_298_K_J_per_g_K": 0.43, "mean_on_site_force_constant_N_per_m": {"Sr": 107, "Ru": 407, "O": 160}, "rms_displacement_along_one_axis_at_298_K_Å": {"Sr": 0.081, "Ru": 0.051, "O": 0.085}, "rms_displacement_along_one_axis_at_0_K_Å": {"Sr": 0.04, "Ru": 0.029, "O": 0.058}, "rms_displacement_by_axis_at_298_K_Å": {"Sr": {"a": 0.083, "b": 0.079, "c": 0.08}, "Ru": {"a": 0.051, "b": 0.051, "c": 0.051}, "O": {"a": 0.088, "b": 0.084, "c": 0.082}}}, "measured": ["Measured: Debye temperature 368 K (orthorhombic distorted perovskite, ceramic, calorimetric, thermal relaxation calorimetry)."], "ground_state": {"method": "r²SCAN", "program": "dft", "energy_above_hull_meV_per_atom": 0, "magnetic_order": "ferromagnetic"}, "notes_on_the_results": {"notes": ["The zone's boundary is listed only where a wave doubles the cell. The softest mode there has 54% of its kinetic energy on Sr, 28% on Ru and 18% on O, and moves the atoms mostly along a. Sr moves furthest.", "It's calculated as a metal, without LO–TO splitting, so if the real crystal has a gap, the top of each band of modes may be too low.", "The forces are those of its calculated ferromagnetic order at 0 K.", "The remaining notes are on the crystal's structure and ground state.", "The ground state leaves out spin–orbit coupling, which is strong on Ru, and can change or remove the moments, and with them the order and any gap."]}, "run_times": {"this_property": ["r²SCAN single point, 81 runs (spin-polarised): from 47 s (20 atoms, 192 k-points) to 6.4 min (40 atoms, 96 k-points) on 16 vCPUs, summing to 4.3 h.", "phonopy, phonon spectrum and thermal properties from given force constants (20 atoms): 2 s on 4 vCPUs (AMD EPYC).", "phonopy, phonon density of states from given force constants (20 atoms): 2 s on 4 vCPUs (AMD EPYC).", "phonopy, phonon dispersion from given force constants (20 atoms): 2 s on 4 vCPUs (AMD EPYC).", "Together these used 69 vCPU-hours."]}}